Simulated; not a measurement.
{"formula": "Sr2ZnAl7", "space_group": "P-4m2", "property": "relaxed structure and formation energy", "method": {"name": "r²SCAN", "program": "dft", "known_error": "On alloys and other crystals with few anions or none in our tests, it missed measured formation enthalpies by 0.05 eV per atom and volumes by 1.5% on average. Its competing phases and elements may have used one too. Put on one zero, their energies agreed within 0.13 meV per atom in nine of ten, but about one magnetic run in fifty ended in another state."}, "notes": ["A learned potential took the relaxation's first steps, and DFT finished it. No distortion of lower symmetry was looked for, except any that an order of spins or orbitals brings, so the crystal may be unstable against one.", "The hull is built from a list of measured and predicted phases of these elements, in the same method. Most of those were relaxed by a learned potential and then loosely by DFT, which in a few left the potential's cell as it was.", "The states at the Fermi level are averaged over about 0.1 eV.", "A label such as Al1 counts that element's sites, in the structure's order.", "The formation energy is relative to fcc Sr (ferromagnetic in r²SCAN, unlike the real metal; the moments lower that metal by about 8 meV per Sr atom), hcp Zn and fcc Al.", "Our list of phases has no other structure of this formula, so none was compared."], "structure": {"cell": {"a": 4.402, "c": 11.268}, "sites": [["Sr", "2g", 0, 0.5, 0.2465], ["Zn", "1a", 0, 0, 0], ["Al", "1b", 0.5, 0.5, 0], ["Al", "1c", 0.5, 0.5, 0.5], ["Al", "1d", 0, 0, 0.5], ["Al", "2g", 0, 0.5, 0.6367], ["Al", "2g", 0, 0.5, 0.8697]], "relaxed_in": "r²SCAN", "before_relaxation": {"source": "a calculated one from the Alexandria database", "space_group": "P-4m2", "cell": {"a": 4.417, "c": 11.309}, "sites": [["Sr", "2g", 0, 0.5, 0.2474], ["Zn", "1a", 0, 0, 0], ["Al", "1b", 0.5, 0.5, 0], ["Al", "1c", 0.5, 0.5, 0.5], ["Al", "1d", 0, 0, 0.5], ["Al", "2g", 0, 0.5, 0.6368], ["Al", "2g", 0, 0.5, 0.8685]]}}, "values": {"formation_energy_eV_per_atom": -0.27, "energy_above_hull_meV_per_atom": 18, "cohesive_energy_eV_per_atom": 3.29, "band_gap_eV": 0.0, "states_at_fermi_level_per_eV_per_atom": 0.21, "unenhanced_sommerfeld_coefficient_mJ_per_K2_per_mol_of_atoms": 0.5, "density_g_per_cm3": 3.27, "volume_Å3_per_atom": 21.83, "magnetic_order": "none", "dimensions_of_bonding": 3, "is_polar": false, "nearest_neighbours_Å": {"Al–Al": 2.63, "Zn–Al": 2.65, "Sr–Al": 3.38}, "neighbours": {"Sr": "14 Al (8 at 3.38, 2 at 3.54 and 4 at 3.61 Å) and 2 Zn at 3.54 Å", "Zn": "8 Al (4 at 2.65 and 4 at 3.11 Å) and 4 Sr at 3.54 Å [distorted cuboctahedron]", "Al1": "4 Al at 2.65 Å, 4 Zn at 3.11 Å and 4 Sr at 3.54 Å [distorted cuboctahedron]", "Al2 and Al3": "8 Al (4 at 2.69 and 4 at 3.11 Å) and 4 Sr at 3.61 Å [distorted cuboctahedron]", "Al4": "5 Al (1 at 2.63 and 4 at 2.69 Å) and 4 Sr at 3.38 Å", "Al5": "3 Al (1 at 2.63 and 2 at 2.65 Å), 2 Zn at 2.65 Å and 4 Sr at 3.38 Å"}, "lowest_mixture_of_other_formulas": [{"formula": "SrAl4", "space_group": "I4/mmm", "share_of_atoms": 0.5, "formation_energy_eV_per_atom": -0.26, "structure_is_from": "the Materials Project"}, {"formula": "SrZnAl3", "space_group": "I4mm", "share_of_atoms": 0.5, "formation_energy_eV_per_atom": -0.316, "structure_is_by_analogy": true}], "energy_above_that_mixture_meV_per_atom": 18}, "notes_on_the_results": {"notes": ["The relaxed crystal is itself among the listed phases, one from Alexandria.", "No moments survive from a start with parallel spins."]}, "run_times": {"relaxation_and_ground_state": ["The learned potential PET-MAD, first guess at the structure, which DFT may not use (10 atoms): 13 s on 4 vCPUs (AMD EPYC).", "r²SCAN single point, 4 runs (10 atoms): from 10 s (144 k-points, light settings) to 21 s (384 k-points) on 4 vCPUs (AMD EPYC), summing to 58 s.", "r²SCAN relaxation, 2 runs (10 atoms): 9 s (196 k-points, 6 steps) and 13 s (384 k-points, 5 steps) on 16 vCPUs (AMD EPYC).", "r²SCAN single point with band energies (10 atoms, 196 k-points, bands at 121 k-points): 11 s on 16 vCPUs (AMD EPYC).", "Together these used 14 vCPU-minutes."]}}